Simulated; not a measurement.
{"formula": "Cs2RbScBr6", "space_group": "Pmmn", "property": "relaxed structure and formation energy", "method": {"name": "r²SCAN+rVV10", "program": "dft"}, "notes": ["A learned potential took the relaxation's first steps, and DFT finished it. No distortion of lower symmetry was looked for, except any that an order of spins or orbitals brings, so the crystal may be unstable against one.", "The hull is built from a list of measured and predicted phases of these elements, in the same method. Most of those were relaxed by a learned potential and then loosely by DFT, which in a few left the potential's cell as it was.", "In our tests the cohesive energies of 22 transition metals missed by 0.4 eV per atom on average, and a compound carries its elements' errors in proportion.", "A label such as Br1 counts that element's sites, in the structure's order.", "The formation energy is relative to bcc Cs, bcc Rb, hcp Sc (ferromagnetic in r²SCAN+rVV10, unlike the real metal; the moments lower that metal by about 40 meV per Sc atom) and solid Br₂.", "The gap of a halide in r²SCAN+rVV10 is typically 25 to 35% too narrow, by our tests."], "structure": {"origin_choice": 2, "cell": {"a": 7.83, "b": 11.563, "c": 8.797}, "sites": [["Cs", "4e", 0.25, 0.0215, 0.2035], ["Rb", "2a", 0.25, 0.25, 0.7043], ["Sc", "2b", 0.25, 0.75, 0.7894], ["Br", "4e", 0.25, 0.5217, 0.7907], ["Br", "4f", 0.5085, 0.25, 0.4179], ["Br", "4f", 0.5151, 0.25, 0.9926]], "relaxed_in": "r²SCAN+rVV10", "before_relaxation": {"source": "a calculated one from the Alexandria database", "space_group": "Pmmn", "origin_choice": 2, "cell": {"a": 8.009, "b": 11.864, "c": 9.022}, "sites": [["Cs", "4e", 0.25, 0.0276, 0.1958], ["Rb", "2a", 0.25, 0.25, 0.7031], ["Sc", "2b", 0.25, 0.75, 0.7893], ["Br", "4e", 0.25, 0.5247, 0.7907], ["Br", "4f", 0.5092, 0.25, 0.4121], ["Br", "4f", 0.5193, 0.25, 0.9932]]}}, "values": {"formation_energy_eV_per_atom": -2.026, "energy_above_hull_meV_per_atom": 34, "cohesive_energy_eV_per_atom": 3.57, "band_gap_eV": 3.72, "gap_is_direct": true, "least_direct_gap_eV": 3.72, "density_g_per_cm3": 3.65, "volume_Å3_per_atom": 39.82, "magnetic_order": "none", "dimensions_of_bonding": 3, "is_polar": false, "nearest_neighbours_Å": {"Sc–Br": 2.63, "Rb–Br": 3.23, "Cs–Br": 3.67}, "neighbours": {"Cs": "9 Br at 3.67 to 4.03 Å", "Rb": "6 Br (4 at 3.23 and 2 at 3.28 Å) [RbBr₆ octahedron, angles 78 to 102°]", "Sc": "6 Br (2 at 2.63, 2 at 2.64 and 2 at 2.66 Å) [ScBr₆ octahedron]", "Br1": "1 Sc at 2.64 Å, 1 Rb at 3.23 Å and 3 Cs (1 at 3.67 and 2 at 3.92 Å)", "Br2": "1 Sc at 2.63 Å, 1 Rb at 3.23 Å and 2 Cs at 3.83 Å", "Br3": "1 Sc at 2.66 Å, 1 Rb at 3.28 Å and 4 Cs (2 at 3.84 and 2 at 4.03 Å)"}, "lowest_mixture_of_other_formulas": [{"formula": "Cs3Sc2Br9", "space_group": "P6_3/mmc", "share_of_atoms": 0.7, "formation_energy_eV_per_atom": -2.08, "structure_is_from": "the Materials Project"}, {"formula": "RbBr", "space_group": "Pm-3m", "share_of_atoms": 0.2, "formation_energy_eV_per_atom": -1.985, "structure_is_from": "the Materials Project"}, {"formula": "CsBr", "space_group": "Pm-3m", "share_of_atoms": 0.1, "formation_energy_eV_per_atom": -2.06, "structure_is_from": "the Materials Project"}], "energy_above_that_mixture_meV_per_atom": 34}, "notes_on_the_results": {"notes": ["The RbBr in the mixture lies 3 meV per atom below its usual form, which is in space group Fm-3m (COD 9009737).", "Another structure of this formula, one from the Materials Project in space group Fm-3m, lies 2 meV per atom above the crystal, which counts as a tie, and its volume is about 2% smaller.", "No moments survive from a start with parallel spins.", "The band gap is direct, at Γ. The conduction bands are as low at the zone-boundary point k = (0.5, 0, 0.5), to within 0.01 eV. Here k is in the reciprocal axes of the conventional cell."], "on_the_method": {"known_error": "On compounds with a large volume per atom in our tests, it missed measured formation enthalpies by 0.06 eV per atom and volumes by 1.7% on average. Its competing phases and elements may have used any of our builds. Put on one zero, their energies agreed within 0.13 meV per atom in nine of ten, but about one magnetic run in fifty ended in another state."}}, "run_times": {"relaxation_and_ground_state": ["The learned potential PET-MAD, first guess at the structure, which DFT may not use (20 atoms): 8 s on 4 vCPUs (AMD EPYC).", "r²SCAN+rVV10 single point (20 atoms, 18 k-points, spin-polarised): 17 s on 16 vCPUs (Intel Xeon).", "r²SCAN+rVV10 relaxation, 2 runs (20 atoms): 7 s (18 k-points, 6 steps) and 18 s (72 k-points, 2 steps) on 16 vCPUs.", "r²SCAN+rVV10 single point with band energies, 5 runs (20 atoms, 18 k-points): from 5 s (bands at 7 k-points) to 23 s (bands at 47 k-points) on 16 vCPUs, summing to 64 s.", "Together these used 29 vCPU-minutes."]}}